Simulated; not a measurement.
{"formula": "YRhZn11", "space_group": "C2/m", "property": "relaxed structure and formation energy", "method": {"name": "r²SCAN", "program": "dft", "known_error": "On alloys and other crystals with few anions or none in our tests, it missed measured formation enthalpies by 0.05 eV per atom and volumes by 1.5% on average. Its competing phases and elements may have used any of our builds. Put on one zero, their energies agreed within 0.13 meV per atom in nine of ten, but about one magnetic run in fifty ended in another state."}, "notes": ["A learned potential took the relaxation's first steps, and DFT finished it. No distortion of lower symmetry was looked for, except any that an order of spins or orbitals brings, so the crystal may be unstable against one.", "The hull is built from a list of measured and predicted phases of these elements, in the same method. Most of those were relaxed by a learned potential and then loosely by DFT, which in a few left the potential's cell as it was.", "In our tests the cohesive energies of 22 transition metals missed by 0.4 eV per atom on average, and a compound carries its elements' errors in proportion.", "The states at the Fermi level are averaged over about 0.1 eV.", "A label such as Zn1 counts that element's sites, in the structure's order.", "The formation energy is relative to hcp Y (ferromagnetic in r²SCAN, unlike the real metal; the moments lower that metal by about 40 meV per Y atom), fcc Rh and hcp Zn.", "Our list of phases has no other structure of this formula, so none was compared."], "values": {"formation_energy_eV_per_atom": -0.288, "energy_above_hull_meV_per_atom": 32, "cohesive_energy_eV_per_atom": 2.27, "band_gap_eV": 0.0, "states_at_fermi_level_per_eV_per_atom": 0.32, "unenhanced_sommerfeld_coefficient_mJ_per_K2_per_mol_of_atoms": 0.77, "density_g_per_cm3": 7.68, "volume_Å3_per_atom": 15.15, "magnetic_order": "none", "dimensions_of_bonding": 3, "is_polar": false, "nearest_neighbours_Å": {"Rh–Zn": 2.54, "Zn–Zn": 2.54, "Y–Zn": 3.11}, "neighbours": {"Y": "18 Zn at 3.11 to 3.38 Å and 2 Rh at 3.34 Å", "Rh": "10 Zn (2 at 2.54, 4 at 2.57 and 4 at 2.63 Å) and 2 Y at 3.34 Å [icosahedron]", "Zn1": "2 Rh at 2.54 Å, 8 Zn (4 at 2.55 and 4 at 2.73 Å) and 2 Y at 3.37 Å [icosahedron]", "Zn2": "10 Zn at 2.54 to 2.75 Å and 2 Y at 3.38 Å [icosahedron]", "Zn3": "9 Zn at 2.55 to 2.88 Å, 1 Rh at 2.57 Å and 2 Y at 3.17 and 3.20 Å [distorted icosahedron]", "Zn4": "11 Zn at 2.61 to 3.16 Å, 1 Rh at 2.63 Å and 1 Y at 3.11 Å"}, "lowest_mixture_of_other_formulas": [{"formula": "Y2Zn17", "space_group": "R-3m", "share_of_atoms": 0.682, "formation_energy_eV_per_atom": -0.283, "structure_is_from": "the Materials Project"}, {"formula": "RhZn3", "space_group": "I4/mmm", "share_of_atoms": 0.287, "formation_energy_eV_per_atom": -0.386, "structure_is_from": "Alexandria"}, {"formula": "YRhZn4", "space_group": "F-43m", "share_of_atoms": 0.031, "formation_energy_eV_per_atom": -0.519, "structure_is_from": "Alexandria"}], "energy_above_that_mixture_meV_per_atom": 32}, "structure": {"cell": {"a": 5.072, "b": 12.521, "c": 6.67, "beta": 111.56}, "sites": [["Y", "2a", 0, 0, 0], ["Rh", "2c", 0, 0, 0.5], ["Zn", "2d", 0, 0.5, 0.5], ["Zn", "4e", 0.25, 0.25, 0], ["Zn", "8j", 0.1093, 0.3906, 0.2177], ["Zn", "8j", 0.1592, 0.1747, 0.356]], "relaxed_in": "r²SCAN", "before_relaxation": {"source": "a calculated one from the Alexandria database", "space_group": "C2/m", "cell": {"a": 5.193, "b": 12.691, "c": 6.701, "beta": 111.59}, "sites": [["Y", "2a", 0, 0, 0], ["Rh", "2c", 0, 0, 0.5], ["Zn", "2d", 0, 0.5, 0.5], ["Zn", "4e", 0.25, 0.25, 0], ["Zn", "8j", 0.108, 0.3915, 0.2156], ["Zn", "8j", 0.1591, 0.174, 0.3548]]}}, "notes_on_the_results": {"notes": ["No lower state came from starting with parallel or opposed spins."]}, "run_times": {"relaxation_and_ground_state": ["The learned potential PET-MAD, first guess at the structure, which DFT may not use (13 atoms): 10 s on 4 vCPUs (AMD EPYC).", "r²SCAN single point, 2 runs (13 atoms): 18 s (48 k-points, spin-polarised) and 18 s (192 k-points, light settings) on 4 vCPUs (AMD EPYC).", "r²SCAN single point, 8 runs: from 11 s (13 atoms, 192 k-points, spin-polarised, light settings) to 39 s (26 atoms, 96 k-points, spin-polarised, light settings) on 16 vCPUs (AMD EPYC), summing to 3.0 min.", "r²SCAN relaxation (13 atoms, 240 k-points, 5 steps): 16 s on 16 vCPUs (AMD EPYC).", "r²SCAN single point with band energies (13 atoms, 240 k-points, bands at 338 k-points): 18 s on 16 vCPUs (AMD EPYC).", "Together these used 60 vCPU-minutes."]}}